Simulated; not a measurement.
{"formula": "Ca3Y3MgTe8", "space_group": "R-3m", "property": "optical response and colour of a metal", "method": {"name": "r²SCAN+rVV10", "program": "dft", "known_error": "In our tests on 21 metals, its reflectance near 633 nm missed the measured one by 4 percentage points in the median, but by 19 to 28 in copper, TiN and AuAl₂, and in an earlier test by 38 in VN."}, "notes": ["The spectrum is that of independent particles, without local fields or spin–orbit coupling. The free electrons' damping isn't calculated, but taken as 0.1 eV. The transitions between bands are smeared by 0.1 eV, and their lifetimes, which would smooth peaks and dips, are left out.", "A reflectance is a flat surface's at normal incidence, and the colour is that of its mirror reflection in daylight. They and ε are means over polarisations. The film is free-standing and has that mean ε, and the sunlight is AM1.5G. The sphere is far smaller than the wavelength, and a value for a range is a mean over photon energy.", "The lowest plasmon is taken as the first energy at which ε₁ rises through zero with an ε₂ under 2, or under 5 if that zero is sharp. The strongest peak of energy loss can lie far higher."], "structure": {"cell": {"a": 8.713, "c": 21.767}, "sites": [["Ca", "9d", 0.5, 0, 0.5], ["Y", "9e", 0.5, 0, 0], ["Mg", "3a", 0, 0, 0], ["Te", "6c", 0, 0, 0.2516], ["Te", "18h", 0.1645, 0.8355, 0.0796]], "relaxed_in": "r²SCAN+rVV10", "starting_structure": "a calculated one from the Alexandria database"}, "values": {"unscreened_plasma_energy_of_free_electrons_eV": 2.33, "least_unscreened_plasma_energy_over_polarisations_eV": 2.21, "polarisation_of_plasmon_and_onset": "none, as they are those of the mean ε", "lowest_plasmon_eV": 0.84, "interband_onset_eV": 1.1, "width_of_clear_window_above_plasmon_eV": 0.26, "reflectance_percent": {"450 nm": 31, "550 nm": 24, "633 nm": 21, "650 nm": 20}, "permittivity_at_633_nm": {"ε1": 7.2, "ε2": 0.5}, "interband_ε2": {"0.5 eV": 0.14, "0.75 eV": 0.04, "1 eV": 0.42, "1.25 eV": 0.78, "1.5 eV": 0.19, "2 eV": 0.42, "3 eV": 6.7, "5 eV": 10}, "colour_CIELAB": {"L*": 56, "a*": 1, "b*": -11, "C*": 11}, "sunlight_absorbed_by_an_opaque_piece_percent": 75, "daylight_through_a_10_nm_film_percent": 81, "width_of_hyperbolic_range_eV": 0.0, "absorption_of_a_small_sphere_in_water_um2_per_um3": {"400 to 700 nm": 2.2, "700 to 1350 nm": 1.8}, "mean_interband_ε2_from_800_to_2500_nm": 0.36}, "ground_state": {"method": "r²SCAN+rVV10", "program": "dft", "energy_above_hull_meV_per_atom": 40, "magnetic_order": "none"}, "notes_on_the_results": {"notes": ["The free electrons' plasma energy is 2.33 eV (2.4 across c and 2.2 along c). With the transitions between bands, the lowest plasmon lies at 0.84 eV, where the mean ε₁ rises through zero and ε₂, with the free electrons' part, is 0.93. By axis, the lowest plasmons are: 0.86 eV across c and 0.82 eV along c.", "Up to 8 eV, the mean ε₂ of the transitions between bands has local peaks of 1.1 at 1.2 eV, 11 at 3.2 eV and 10 at 5.0 eV. It first reaches 1 at 1.10 eV. It stays under 1 from the plasmon up to 1.10 eV, which is a clear window of 0.26 eV.", "Between 0.5 and 5 eV, a small sphere of it in water absorbs with its most prominent peak at 0.72 eV, where its cross-section for each volume is 44 μm² per μm³ and ε is −3.5 + 1.5i for the polarisation that absorbs most. The sphere's plasmon needs ε₁ near −3.5 and a small ε₂.", "From 5.96 eV to 6.07 eV, ε₁ is negative for one polarisation and positive for another. But to count as hyperbolic it has to be larger in size than ε₂ in both, and no such range is 0.05 eV wide. Within that stretch it comes nearest at 6.02 eV, where ε is −0.33 + 8.8i across c and 0.41 + 9.0i along c.", "The remaining notes are on the crystal's structure and ground state.", "The ground state's Fermi level lies about 0.5 eV above a gap of about 1.1 eV, with 1 electron between them for every 15 atoms."]}, "run_times": {"this_property": ["r²SCAN+rVV10 single point with independent-particle optics (15 atoms, 5×5×5 k-mesh, 261 bands, k·p interpolation between the k-points): 67 s on 16 vCPUs (Intel Xeon)."]}}